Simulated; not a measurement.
{"formula": "Pb7Bi4Se13", "space_group": "C2/m", "property": "the gap and the moments in a hybrid functional", "method": {"name": "a hybrid functional, starting from the crystal as relaxed in r²SCAN+rVV10", "program": "dft", "settings": {"hybrid": "r2SCAN0"}, "run_in": "r²SCAN0", "as_run": ["The DFT code calculated the crystal as relaxed in r²SCAN+rVV10, with no atom moved, in r²SCAN0, which has 25% exact exchange at every range, with the rest of exchange and correlation from r²SCAN."], "in_general": "Bands and any moments are made self-consistent in the hybrid from the ground state's magnetic order, with atoms held and without spin–orbit coupling. The less a crystal screens, the more exact exchange it needs. In our tests against 125 nonmagnetic solids' measured gaps, HSE06 was mostly nearer where PBE0 gave under 5 eV, which averaged 0.5 too wide. PBE0 was nearer above. Beyond 6.5 eV both fell short. The DFT code gives the levels and the moments, and our own scripts find the band edges among them.", "caveats": ["Spin–orbit coupling, which is left out, may narrow this gap. In our tests on 266 insulators with bismuth, pooled over methods from PBE and r²SCAN to hybrids and G₀W₀, it took 0.45 eV off the gap in the median, and up to 1.7.", "The real crystal has Pb and Bi partly mixed. This is an ordered model of it."]}, "notes": ["The DFT code calculated the crystal as relaxed in r²SCAN+rVV10, with no atom moved, in r²SCAN0, which has 25% exact exchange at every range, with the rest of exchange and correlation from r²SCAN."], "structure": {"cell": {"a": 14.072, "b": 4.229, "c": 23.654, "beta": 96.79}, "sites": [["Pb", "2a", 0, 0, 0], ["Pb", "4i", 0.1472, 0, 0.5414], ["Pb", "4i", 0.2611, 0, 0.2844], ["Pb", "4i", 0.4799, 0, 0.163], ["Bi", "4i", 0.2571, 0, 0.9138], ["Bi", "4i", 0.4407, 0, 0.6234], ["Se", "2d", 0, 0.5, 0.5], ["Se", "4i", 0.0784, 0, 0.6518], ["Se", "4i", 0.1207, 0, 0.1178], ["Se", "4i", 0.1514, 0, 0.8071], ["Se", "4i", 0.2082, 0, 0.408], ["Se", "4i", 0.3672, 0, 0.0402], ["Se", "4i", 0.3834, 0, 0.7314]], "relaxed_in": "r²SCAN+rVV10", "starting_structure": "a calculated one from the Materials Project"}, "values": {"band_gap_by_r²SCAN0_in_eV": 1.72}, "notes_on_the_results": {"notes": ["Band gap (r²SCAN0): 1.72 eV, direct, at the zone-boundary point k = (1, 0, −0.5). Spin–orbit coupling, which is left out, may narrow this gap. In our tests on 266 insulators with bismuth, pooled over methods from PBE and r²SCAN to hybrids and G₀W₀, it took 0.45 eV off the gap in the median, and up to 1.7. r²SCAN+rVV10's own gap is 0.77 eV, and direct. Here k is in the reciprocal axes of the conventional cell."]}, "run_times": {"this_calculation": ["r²SCAN0 single point (24 atoms, 20 k-points): 1.7 min on 32 vCPUs (AMD EPYC).", "r²SCAN0 single point with band energies (24 atoms, 20 k-points, bands at 7 k-points): 2.3 min on 32 vCPUs (AMD EPYC).", "Together these used 2.2 vCPU-hours."]}}